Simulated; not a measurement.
{"formula": "LiV3Co4Sb4", "space_group": "I-42m", "property": "electric field gradients and quadrupole couplings", "method": {"name": "r²SCAN", "program": "dft", "known_error": "In our tests on 74 crystals, 83 quadrupole couplings of various elements lay typically 10% from the measured ones, and within 25% four times in five, though small ones can be far off."}, "notes": ["The gradients are for atoms at rest. Vzz is the tensor's principal value of largest size. A coupling is the size of eQVzz/h, for the isotope's tabulated quadrupole moment Q (Stone, IAEA, INDC(NDS)-0833, 2021). A site's number counts its element's sites in the structure's order.", "Spin–orbit coupling is left out, which can move the gradients at and beside Sb. In our tests it moved some heavy elements' by next to nothing, and Bi's in Bi₂Se₃ by over half."], "caution": "The crystal's structure or ground state is in some doubt; see the notes after the results.", "structure": {"cell": {"a": 5.76, "c": 11.497}, "sites": [["Li", "2a", 0, 0, 0], ["V", "2b", 0, 0, 0.5], ["V", "4d", 0, 0.5, 0.25], ["Co", "8i", 0.2326, 0.2326, 0.369], ["Sb", "4c", 0, 0.5, 0], ["Sb", "4e", 0, 0, 0.2373]], "relaxed_in": "r²SCAN", "starting_structure": "a calculated one from the Open Quantum Materials Database"}, "values": {"sites": {"Li": {"Vzz_1e21_V_per_m2": 0.026, "asymmetry": 0.0, "isotope": "7Li", "quadrupole_coupling_size_MHz": 0.025, "highest_NQR_line_MHz": 0.013}, "V1": {"Vzz_1e21_V_per_m2": -0.72, "asymmetry": 0.0, "isotope": "51V", "quadrupole_coupling_size_MHz": 0.907, "highest_NQR_line_MHz": 0.194}, "V2": {"Vzz_1e21_V_per_m2": 0.45, "asymmetry": 0.0, "isotope": "51V", "quadrupole_coupling_size_MHz": 0.563, "highest_NQR_line_MHz": 0.121}, "Co": {"Vzz_1e21_V_per_m2": -3.71, "asymmetry": 0.21, "isotope": "59Co", "quadrupole_coupling_size_MHz": 37.7, "highest_NQR_line_MHz": 8.04}, "Sb1": {"Vzz_1e21_V_per_m2": 2.93, "asymmetry": 0.39, "Vzz_axis": "at right angles to c", "isotope": "121Sb", "quadrupole_coupling_size_MHz": 38.4, "highest_NQR_line_MHz": 11.2}, "Sb2": {"Vzz_1e21_V_per_m2": -1.92, "asymmetry": 0.54, "Vzz_axis": "at right angles to c", "isotope": "121Sb", "quadrupole_coupling_size_MHz": 25.2, "highest_NQR_line_MHz": 7.21}}}, "ground_state": {"method": "r²SCAN", "program": "dft", "energy_above_hull_meV_per_atom": 0, "magnetic_order": "none"}, "notes_on_the_results": {"notes": ["By Löwdin's projections, Sb1's p orbital along the axis of Vzz holds 1.30 electrons, and the two across it 1.28 each on average; Sb2's p orbital along the axis of Vzz holds 1.28 electrons, and the two across it 1.26 each on average. These counts move charge from anions to cations, so they compare only between sites with like neighbours, and to about 0.03 electron. In our tests an imbalance of under 0.2 electron followed the gradient poorly.", "The remaining notes are on the crystal's structure and ground state.", "Without spin–orbit coupling, a narrow gap in r²SCAN of a compound of Sb, Te, Hg or Tl can be too wide as well as too narrow."]}, "run_times": {"this_property": ["r²SCAN single point with electric field gradients (12 atoms, 200 k-points): 39 s on 4 vCPUs (Intel Xeon).", "r²SCAN single point (12 atoms, 200 k-points): 20 s on 4 vCPUs (AMD EPYC).", "Together these used 3.9 vCPU-minutes."]}}